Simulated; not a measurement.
{"formula": "Er2Ru2O7", "space_group": "Fd-3m", "property": "a calculation that gave no result", "of": {"calculation": "the vibrations' shifts with pressure"}, "method": {"name": "the vibrations' shifts with pressure, for the crystal as relaxed in r²SCAN", "program": "our DFT code"}, "notes": ["The remaining notes are on the crystal's structure and ground state.", "Er is calculated as trivalent, with its 4f electrons held in the core, so their moment and levels are left out. Its PAW file is pslibrary's, regenerated with an added f projector that was set by agreement with VASP.", "r²SCAN can choose the wrong magnetic order, or give one to a crystal that really has none."], "caution": "The crystal's structure or ground state is in some doubt; see the notes after the results.", "structure": {"origin_choice": 2, "cell": {"a": 10.08}, "sites": [["Er", "16c", 0, 0, 0], ["Ru", "16d", 0.5, 0.5, 0.5], ["O", "8a", 0.125, 0.125, 0.125], ["O", "48f", 0.4118, 0.125, 0.125]], "relaxed_in": "r²SCAN", "starting_structure": "a measured one from the Crystallography Open Database"}, "ground_state": {"method": "r²SCAN", "program": "our DFT code", "energy_above_hull_meV_per_atom": 0, "magnetic_order_without_4f_moments": "antiferromagnetic", "kind_of_order_is_decided_in_this_method": false}, "notes_on_the_results": {"notes": ["It was stopped before it finished.", "The remaining notes are on the crystal's structure and ground state.", "The magnetic order is undecided, since the states that were compared may fill their orbitals differently.", "In its magnetic order, a distortion shifts atoms by up to 0.02 Å, which is averaged out in the structure that is given.", "Without a U, the gap in r²SCAN of a compound with moments on an open d shell can be several times too narrow.", "The ground state leaves out spin–orbit coupling, which is strong on Ru, and can change or remove the moments, and with them the order and any gap."]}, "run_times": {"this_calculation": ["Our DFT code, r²SCAN relaxation in a fixed cell, 5 runs (44 atoms, 72 k-points, spin-polarised): from 42 s (1 step) to 92 s (4 steps) on 16 vCPUs (AMD EPYC), summing to 6.0 min.", "Our DFT code, r²SCAN finite-difference Γ-point phonons with their ground state (44 atoms, 72 k-points, spin-polarised): 2.1 h on 16 vCPUs (Intel Xeon).", "Our DFT code, r²SCAN finite-difference Γ-point phonons with their ground state, unfinished (44 atoms, 72 k-points, spin-polarised): 5.0 h on 16 vCPUs (Intel Xeon).", "Together these used 115 vCPU-hours."]}}